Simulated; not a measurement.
{"formula": "In3AsSe6", "space_group": "P-1", "property": "self-trapping of a carrier as a small polaron", "of": {"carrier": "electron"}, "method": {"name": "r²SCAN+rVV10 supercell at one k-point, searched from several distortions in PBEsol, with the carrier's self-interaction avoided by taking its energy from an orbital of the distorted, neutral cell and its forces from a run with a twentieth of it", "program": "VASP 6.6.1, with our DFT code for the permittivities", "known_error": "In 34 cases in oxides and halides, of which only three were free holes, it agreed with measurement on whether a carrier traps itself."}, "notes": ["A starting distortion around a single atom was calculated for In, and for no other element.", "Only a few of the crystal's bonds and sites were distorted, so a trap elsewhere isn't ruled out."], "caution": "The crystal's structure or ground state is in some doubt; see the notes after the results.", "structure": {"cell": {"a": 4.043, "b": 11.41, "c": 12.851, "alpha": 108.5, "beta": 92.4, "gamma": 102.27}, "sites": [["In", "2i", 0.0411, 0.1721, 0.1185], ["In", "2i", 0.2369, 0.6769, 0.2775], ["In", "2i", 0.347, 0.6409, 0.6429], ["As", "2i", 0.1261, 0.0899, 0.7663], ["Se", "2i", 0.0459, 0.192, 0.3383], ["Se", "2i", 0.2651, 0.5461, 0.4054], ["Se", "2i", 0.2572, 0.9506, 0.0939], ["Se", "2i", 0.2898, 0.3358, 0.8579], ["Se", "2i", 0.2704, 0.9144, 0.3806], ["Se", "2i", 0.3694, 0.6657, 0.8599]], "relaxed_in": "r²SCAN+rVV10", "starting_structure": "a calculated one from the Alexandria database"}, "values": {"trapping_energy_eV": 0.0}, "ground_state": {"method": "r²SCAN+rVV10", "program": "our DFT code", "energy_above_hull_meV_per_atom": 35, "magnetic_order": "none"}, "notes_on_the_results": {"notes": ["The supercell has 60 atoms, and its images lie 12.1 Å apart. In that cell, at one mean-value k-point, away from Γ, VASP relaxed four starting distortions with PBEsol, in which none bound the electron, and then the likeliest of them with r²SCAN+rVV10. In r²SCAN+rVV10, at that k-point, the undistorted cell's lowest empty orbital is 46% on Se, 38% on In and 17% on As, counting only what lies within spheres about the atoms, which would miss much of it if it is s-like.", "No self-trapped electron was found. From the likeliest starting structure it spread too far to count as localised in both functionals, even when the forces that it exerts on the atoms were artificially increased. So the trapping energy is given as 0. A large polaron, wider than the cell, isn't ruled out.", "The remaining notes are on the crystal's structure and ground state.", "The crystal's relaxation moved far from the starting structure.", "The crystal's strongest bonds, judged by their lengths, formed layers before its relaxation, and now form a three-dimensional network.", "At its size, the gap in r²SCAN+rVV10 is typically 20 to 40% too narrow, by our tests, and can be under half the real one."]}, "run_times": {"this_property": ["Our DFT code, r²SCAN single point, 2 runs (20 atoms): 23 s (20 k-points) and 40 s (90 k-points) on 4 vCPUs.", "Our DFT code, r²SCAN single point with band energies, 3 runs (20 atoms, 20 k-points): from 16 s (bands at 30 k-points) to 25 s (bands at 75 k-points) on 16 vCPUs, summing to 66 s.", "Our DFT code, r²SCAN single point with band energies (20 atoms, 20 k-points, bands at 61 k-points): 1.9 min on 4 vCPUs (Intel Xeon Platinum 8488C).", "Our DFT code, r²SCAN DFPT Γ-point phonons, permittivity and Born charges with their ground state (20 atoms, 32 k-points, further k-points of its own for the field's response): 5.3 min on 16 vCPUs (Intel Xeon).", "pydefect, finite-size charge corrections, 3 runs: 3 s each on 4 vCPUs (AMD EPYC), summing to 9 s."]}}